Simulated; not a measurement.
{"formula": "Cs2Cd3Te4", "space_group": "Ibam", "property": "an insulator's gap by GW with its levels iterated, and r²SCAN's screening held", "method": {"name": "evGW₀, starting from the crystal as relaxed in r²SCAN+rVV10", "program": "VASP 6.6.1; our DFT code", "as_run": ["evGW₀, by VASP on top of our DFT code's G₀W₀, on the structure that r²SCAN+rVV10 relaxed in our DFT code, without spin–orbit coupling or phonons. The levels in G are iterated, while the orbitals and the screening stay r²SCAN's."], "by_quantity": ["band gap, least direct gap: evGW₀"], "in_general": "The quasiparticle levels are put back into the Green's function until they reproduce themselves, while the orbitals and the screening stay r²SCAN's. That suits s and p semiconductors, and fails where r²SCAN's bands are poor. Spin–orbit coupling and phonons are left out. On nine simple solids it missed measured gaps, with phonons' effect removed, by 0.1 eV on average and 0.4 at worst. Our DFT code calculates the first step and VASP the further cycles. Our own scripts extrapolate the first step in plane waves and k-points, add the cycles' change, and interpolate onto denser bands."}, "notes": ["evGW₀, by VASP on top of our DFT code's G₀W₀, on the structure that r²SCAN+rVV10 relaxed in our DFT code, without spin–orbit coupling or phonons. The levels in G are iterated, while the orbitals and the screening stay r²SCAN's."], "values": {"band_gap_by_evGW₀_in_eV": 3.11, "least_direct_gap_by_evGW₀_in_eV": 3.11}, "structure": {"cell": {"a": 6.716, "b": 13.124, "c": 15.493}, "sites": [["Cs", "8j", 0.2309, 0.3779, 0], ["Cd", "4a", 0, 0, 0.25], ["Cd", "8g", 0, 0.2719, 0.25], ["Te", "16k", 0.2267, 0.8699, 0.3595]], "relaxed_in": "r²SCAN+rVV10", "starting_structure": "a measured one from the Crystallography Open Database"}, "notes_on_the_results": {"notes": ["Band gap by evGW₀: 3.11 eV, direct, at Γ.", "Between the two edge states r²SCAN gives a gap of 2.22 eV, one step of GW from it gives 2.98 and evGW₀ gives 3.11.", "One step keeps only the share Z of the correction, 0.77 at the top and 0.81 at the bottom, and iterating the levels restores part of the rest.", "Convergence: the first step is our DFT code's, extrapolated in its k-mesh and basis, with a remainder that is fitted to higher cutoffs in small cells. What the cycles add to it is VASP's, on 3 k-points with the screening cut off at 100 eV. The numerical error is about ±0.08 eV, its largest part from the first step's extrapolations.", "Spin–orbit coupling narrows r²SCAN's gap by 0.22 eV, which isn't included."], "on_the_method": {"caveats": ["The numerical error is about ±0.08 eV, its largest part from the first step's extrapolations."], "uncertainty_of_the_calculation": {"band gap": "0.08 eV"}}}, "run_times": {"this_calculation": ["Our DFT code, G₀W₀@r²SCAN quasiparticle energies with their ground state, 3 runs (18 atoms): from 27 s (3 k-points, 1,692 bands, 100 eV screening cutoff) to 2.1 min (1 k-point, 3,428 bands, 165 eV screening cutoff) on 16 vCPUs (Intel Xeon), summing to 3.5 min.", "Our DFT code, G₀W₀@r²SCAN quasiparticle energies with their ground state, 2 runs (18 atoms, 1 k-point): 35 s (1,692 bands, 100 eV screening cutoff) and 1.7 min (1,810 bands, 105 eV screening cutoff) on 4 vCPUs (AMD EPYC).", "Our DFT code, G₀W₀@r²SCAN quasiparticle energies with their ground state (18 atoms, 1 k-point, 6,642 bands, 260 eV screening cutoff): 3.9 min on 60 vCPUs (AMD EPYC).", "Our DFT code, r²SCAN+rVV10 single point with band energies (18 atoms, 24 k-points, bands at 3 k-points): 16 s on 4 vCPUs (Intel Xeon).", "Our DFT code, r²SCAN single point, 2 runs (18 atoms): 29 s (24 k-points) and 46 s (72 k-points) on 4 vCPUs (Intel Xeon).", "Our DFT code, r²SCAN single point with band energies (18 atoms, 24 k-points, bands at 29 k-points): 10 s on 16 vCPUs (AMD EPYC).", "Our DFT code, r²SCAN single point with band energies (18 atoms, 24 k-points, bands at 4 k-points): 19 s on 4 vCPUs (Intel Xeon).", "Our DFT code, r²SCAN+SOC single point with band energies (18 atoms, 24 k-points, with a search for the band edges over many further k-points): 28 s on 16 vCPUs (AMD EPYC)."]}}